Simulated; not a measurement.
{"formula": "Ca3O2(AsO4)", "space_group": "Cmc2_1", "property": "magnetic ground state among collinear orders", "method": {"name": "r²SCAN", "program": "dft", "known_error": "On insulators without a U in our tests, it told rightly whether a magnet has a net moment or is an antiferromagnet in 124 of 135, missed measured ordered moments by 0.4 μB on average, and gave an order to 9 of 22 that really have none. Its competing phases and elements may have used any of our builds. Put on one zero, their energies agreed within 0.13 meV per atom in nine of ten, but about one magnetic run in fifty ended in another state."}, "notes": ["The moments are spins alone, and a site's is that within a sphere whose radius is about 0.4 of its atom's shortest bond.", "A label such as O4 counts that element's sites, in the structure's order.", "Where the moments lie on non-metals, the gap in r²SCAN can be far narrower than a hybrid functional's."], "caution": "Some of these results are doubtful; see the notes after them.", "structure": {"cell": {"a": 9.327, "b": 11.741, "c": 5.156}, "sites": [["Ca", "4a", 0, 0.1008, 0], ["Ca", "8b", 0.195, 0.3931, 0.0358], ["As", "4a", 0, 0.3054, 0.5805], ["O", "4a", 0, 0.2943, 0.2533], ["O", "4a", 0, 0.4415, 0.692], ["O", "8b", 0.1449, 0.2423, 0.7167], ["O", "8b", 0.1625, 0.0104, 0.2698]], "relaxed_in": "r²SCAN", "starting_structure": "a calculated one from the Alexandria database"}, "values": {"magnetic_order": "antiferromagnetic", "kind_of_order_is_decided_in_this_method": true, "net_moment_μB_per_formula_unit": 0.0, "site_moments_μB": {"O4": [0.41, -0.41]}, "list_of_orders": [{"order": "spins opposed in half of the O4–O4 pairs at 2.62 Å, none at 3.02 Å, all at 6.02 Å and half at 6.06 Å", "energy_meV_per_magnetic_atom": -10.6}, {"order": "spins opposed in half of the O4–O4 pairs at 2.62 Å, none at 3.02 Å, all at 6.02 Å and all at 6.06 Å", "energy_meV_per_magnetic_atom": -10.6}, {"order": "the ground state's order (spins opposed in half of the O4–O4 pairs at 2.62 Å, none at 3.02 Å, all at 6.02 Å and none at 6.06 Å)", "energy_meV_per_magnetic_atom": -10.6}, {"order": "spins opposed in half of the O4–O4 pairs at 2.62 Å, all at 3.02 Å, none at 6.02 Å and none at 6.06 Å", "energy_meV_per_magnetic_atom": -10.2}, {"order": "parallel spins", "energy_meV_per_magnetic_atom": 0}]}, "ground_state": {"method": "r²SCAN", "program": "dft", "energy_above_hull_meV_per_atom": 72}, "notes_on_the_results": {"notes": ["By their coarse meshes of k-points, the list's energies can be several meV off.", "Spins are opposed in half of the O4–O4 pairs at 2.59 Å and in none at 3.03 Å. The spins form (001) layers 2.6 Å apart, two up and two down.", "This is the lowest state found from 15 collinear starts. The list's distances and energies, per magnetic atom, are from rougher runs with fewer k-points, on the structure to which parallel spins first relaxed. With the two compared states relaxed and with the full k-points, this state lies 21 meV per magnetic atom below parallel spins. The list leaves out further states, from −10.2 up. The atoms that count as magnetic here are 1/3 of the O.", "Parallel spins gain 6.0 meV per magnetic atom by a distortion that changes the crystal's symmetry, to which an opposed order led, and the comparison allows for that.", "In its magnetic order, a distortion strains the crystal by up to 0.4% and shifts atoms by up to 0.06 Å, which is averaged out in the structure that is given."]}}